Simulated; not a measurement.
{"formula": "CsLiNd2Se4", "space_group": "Cmcm", "property": "refractive index and optical absorption", "method": {"name": "r²SCAN+rVV10 by independent particles, moved to HSE06's gap, without excitons, local fields, phonons or spin–orbit coupling", "program": "our DFT code", "known_error": "We have no test with 4f electrons held in the core, and in our tests on 54 other crystals with direct gaps over 1.2 eV, it missed the refractive index measured below the gap by 3% on average."}, "notes": ["The 4f electrons of Nd are held in the core, so every transition from or to them is missing, and the real crystal can absorb light below these onsets.", "The onsets share the error of HSE06's gap. In our tests on six semiconductors with 4f electrons in the core, HSE06's gap was narrower than the measured one, mostly an edge of absorption, by 0.35 eV on average and by up to 0.6.", "Coordinates of k are in the reciprocal axes of the conventional cell.", "The remaining notes are on the crystal's structure and ground state.", "Nd is calculated as trivalent, with its 4f electrons held in the core, so their moment and levels are left out. Its PAW file is pslibrary's, regenerated with an added f projector that was set by agreement with VASP.", "The gap in r²SCAN+rVV10 is typically 20 to 30% too narrow, by our tests."], "structure": {"cell": {"a": 4.325, "b": 14.628, "c": 14.936}, "sites": [["Cs", "4c", 0, 0.1058, 0.25], ["Li", "4c", 0, 0.8294, 0.25], ["Nd", "8f", 0, 0.3659, 0.0598], ["Se", "4a", 0, 0, 0], ["Se", "4c", 0, 0.4162, 0.25], ["Se", "8f", 0, 0.2606, 0.6072]], "relaxed_in": "r²SCAN+rVV10", "starting_structure": "a calculated one from the Alexandria database"}, "values": {"refractive_index_at_long_wavelengths": 2.38, "electronic_permittivity": 5.68, "refractive_index_at_589_nm": 2.57, "refractive_index_at_589_nm_by_polarisation": {"along a": 2.62, "along b": 2.53, "along c": 2.57}, "birefringence_at_long_wavelengths": 0.059, "birefringence_at_589_nm": 0.099, "abbe_number": null, "onset_of_direct_absorption_at_1_per_μm_eV": 2.65, "onset_above_band_gap_eV": 0.4, "onset_of_direct_absorption_at_10_per_μm_eV": 3.17, "direct_absorption_at_589_nm_per_μm": 0, "efficiency_of_an_ideal_solar_cell_0.5_μm_thick_by_direct_absorption_percent": 8.8}, "ground_state": {"method": "r²SCAN+rVV10", "program": "our DFT code", "energy_above_hull_meV_per_atom": 0, "magnetic_order_without_4f_moments": "none"}, "notes_on_the_results": {"notes": ["Every transition is moved up by 0.46 eV, which makes the least direct gap 2.30 eV, as in HSE06. The band gap in HSE06 is 2.25 eV, and without phonons nothing is absorbed between the two.", "The transition across r²SCAN+rVV10's least direct gap, at a point near k = (0, 1, 0.33), is forbidden or nearly so: its Kane energy 2|p|²/m is under 0.01 eV. The first transition at that point whose mean Kane energy is 1 eV or more lies 0.70 eV higher.", "Direct absorption that is under 1 per μm, but can still matter in a thick piece, begins at the least direct gap of 2.30 eV.", "Some polarisation reaches 1 per μm at 2.64 eV, and at 2.91 eV all of them do, a spread of 0.27 eV. By axis, it is first reached at 2.64 eV along a, 2.81 eV along b and 2.91 eV along c.", "Up to 9 eV, the mean ε₂, smoothed by 0.1 eV, has peaks of 7.5 at 4.2 eV, 7.4 at 6.1 eV and 6.6 at 7.6 eV.", "The mean index rises by 0.2126 from 656 to 486 nm, for an Abbe number of 7.4, which doesn't count, since the crystal absorbs at or near those wavelengths.", "Sunlight (AM1.5G) offers 9.7 mA/cm² above the band gap of 2.25 eV, of which a film 500 nm thick on a mirror, with no reflection at its front, absorbs 4.9 by direct transitions. With only the radiative loss of a perfect absorber with that gap, a film's efficiency would be 8.8%."]}, "run_times": {"this_property": ["Our DFT code, HSE06 single point with band energies (16 atoms, 24 k-points, bands at 6 k-points): 8.7 min on 16 vCPUs (Intel Xeon).", "Our DFT code, r²SCAN+rVV10 single point with independent-particle optics (16 atoms, 48 k-points, 24-point k-mesh for the optics, 201 bands, k·p interpolation between the k-points): 4.0 min on 4 vCPUs (Intel Xeon).", "Our DFT code, r²SCAN+rVV10 single point with independent-particle optics (16 atoms, 48 k-points, 1 k-point for the optics, 51 empty bands): 1.7 min on 4 vCPUs (Intel Xeon).", "Together these used 2.7 vCPU-hours."]}}